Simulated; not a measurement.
{"formula": "La3Cu3As4", "space_group": "I-43d", "property": "Bader charges", "method": {"name": "r²SCAN, with Bader's analysis of the density", "program": "our DFT code", "known_error": "In our tests on over 100 crystals, our DFT code's and VASP's mean charges of an element differed by 0.01 e in the median, and by about 0.3 e at most, in perchlorates, where our DFT code's match a calculation with all the electrons."}, "notes": ["A Bader charge is not an oxidation state: in a salt it's usually smaller, and in an alloy it also counts how the atoms share the space.", "Our own script averages the atoms' charges, and gives any maximum of the density on a bond between two like atoms of a non-metal or metalloid to those atoms."], "structure": {"cell": {"a": 9.44}, "sites": [["La", "12a", 0.375, 0, 0.25], ["Cu", "12b", 0.875, 0, 0.25], ["As", "16c", 0.0751, 0.0751, 0.0751]], "relaxed_in": "r²SCAN", "starting_structure": "a calculated one from the Open Quantum Materials Database"}, "values": {"mean_charges_e": {"La": 1.59, "Cu": -0.13, "As": -1.09}, "mean_basin_volumes_Å3": {"La": 20.9, "Cu": 14.3, "As": 26.2}}, "ground_state": {"method": "r²SCAN", "program": "our DFT code", "energy_above_hull_meV_per_atom": 106, "magnetic_order": "none"}, "notes_on_the_results": {"notes": ["The remaining notes are on the crystal's structure and ground state.", "At its size, the gap in r²SCAN is typically 20 to 40% too narrow, by our tests, and can be under half the real one."]}, "run_times": {"this_property": ["Our DFT code, r²SCAN single point with Bader charges (20 atoms, 5×5×5 k-mesh): 72 s on 4 vCPUs (Intel Xeon)."]}}